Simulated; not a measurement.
{"material": "amorphous SiO₂/largely crystalline HfO₂ with an oxide layer of 75% Ga and 25% Nb", "family": "dipole layers between amorphous silica and largely crystalline hafnia", "design": {"dopant": "Nb", "codopant": "Ga", "share": 75}, "added_cations_1e14_per_cm2": {"Ga": 5.44, "Nb": 1.81}, "method": "Learned potentials made this structure. NEP89 quenched the two films, and PET-MAD relaxed them, and then, with every mass set to 25 u, melted the middle of the stack at 5000 K, held it at 3200 K for 4.5 ps, cooled it to 1400 K in 9 ps and then to 100 K, and relaxed it. r²SCAN at 500 eV (PAW, Γ point, dipole correction) then relaxed it for up to 12 steps, towards 0.12 eV/Å. Atoms tagged 0 stayed where the potentials put them, and those tagged 2 moved as one body. The undoped stacks' and crystalline oxides' values were calculated beforehand in the DFT code, with the same PAW files. A threshold shift is the vacuum step of a blank, which is the same stack with a layer of HfO₂, less this stack's.", "check_against_measurements": "This method missed its check: for six elements, differences between mean shifts were 0.32 V off, where 0.25 was allowed and predicting no change gives 0.44. That supports a large change's direction, and not its size. The other quantities are unchecked. No measured shift was compared for Ga. No measured shift was compared for Nb.", "limits": "There is no silicon channel, gate metal or fixed charge, and the layer was put at the interface by hand. The potentials have no explicit long-range electrostatics. PET-MAD's energies favour large dipoles more than r²SCAN's do, so it probably exaggerates differences between layers. The slab's free faces can set its gap. The melt's height is fixed by an assumed volume for each oxide, which the added thickness mostly repeats.", "note": "This is one small glass. Its step scatters from glass to glass by 0.6 to 1.2 V, depending on the layer, so only the mean of many is a prediction. A state's shares are as the DFT code divides it among the atoms, and another division would give other shares.", "zero_of_the_shifts": "The blank only adds HfO₂ to HfO₂, which should shift nothing, yet its vacuum step lies 0.26 ± 0.05 V from that of the stack with no layer, for an unknown cause. So the zero of these shifts is unsure by about that much, and those from the blank were mostly more negative than the measured ones.", "threshold_shift_of_all_cells_V": {"mean": 0.107, "standard_error": 0.062, "cells": 126, "mean_from_the_stack_with_no_layer": 0.369}, "r2SCAN": {"vacuum_step_hafnia_less_silica_eV": -1.823, "slab_gap_eV": 3.554, "highest_filled_state_shares": {"O": 0.95, "Si": 0.02, "Hf": 0.01, "Nb": 0.0, "Ga": 0.02}, "lowest_empty_state_shares": {"O": 0.34, "Si": 0.01, "Hf": 0.03, "Nb": 0.58, "Ga": 0.05}, "threshold_shift_V": 0.196, "largest_force_left_eV_per_angstrom": 0.109, "dopants": {"Ga": {"effective_coordination_number": 4.14, "oxygen_bond_angstrom": 1.876, "share_of_its_oxygens_on_Si": 0.11, "share_of_its_oxygens_on_Hf": 0.79}, "Nb": {"effective_coordination_number": 4.09, "oxygen_bond_angstrom": 1.889, "share_of_its_oxygens_on_Si": 0.1, "share_of_its_oxygens_on_Hf": 0.7}}, "Si_O_Si_bridges": 45, "oxygens_on_one_Si": 6, "O_O_bonds": 0}, "structure_from_the_learned_potentials": {"cell_angstrom": [10.5, 10.5, 29.0], "elements": "O O O Si O Si Si Si O O O O O O Si O Si Si O O O O O O Si O Si O O Si Si Si O Si O O O Si Si O O O O O O O O Si O O O Si O Si O O O O O O Si O Si O Si O Si O Si O Si O O O O O O O Hf O O O O O O Hf Hf Hf O Hf O Hf O O Hf O O O O O O O O O O Hf O O Hf O O O O Hf O Hf Hf O O O O Hf O Hf O O Hf O O O Hf Hf O O Hf Hf Hf Hf O Hf Hf O O Hf O O O O Nb O Ga O O O O O Ga O Ga O Ga Nb Ga O Ga O", "tags": "1010001111111110011110001100010101011111001110111010111000000010011100001121121121221222111112221212112112221122111122222121122111112122222122211111111111111111111111", "positions_angstrom": [[5.826, 7.56, 11.408], [4.009, 0.845, 5.772], [9.604, 0.488, 12.007], [4.506, 9.771, 5.887], [3.148, 3.468, 6.24], [2.521, 4.906, 6.836], [2.947, 4.917, 9.736], [9.118, 2.953, 9.252], [4.638, 9.732, 12.071], [9.304, 5.197, 10.998], [9.844, 0.141, 14.728], [10.026, 8.54, 12.378], [1.408, 5.325, 10.061], [7.393, 9.538, 12.082], [4.45, 2.493, 12.479], [4.399, 2.02, 8.132], [7.486, 9.611, 6.078], [3.947, 2.057, 9.717], [0.53, 2.098, 13.949], [3.281, 0.628, 10.163], [5.78, 2.279, 13.384], [7.993, 0.663, 5.937], [10.472, 0.589, 6.322], [8.596, 8.468, 5.664], [5.97, 9.168, 11.372], [6.733, 5.439, 10.238], [9.773, 7.464, 6.22], [3.448, 8.718, 5.176], [9.188, 4.302, 8.35], [3.28, 0.044, 11.698], [3.411, 1.947, 6.835], [7.797, 4.55, 11.052], [0.634, 7.739, 5.331], [9.744, 1.198, 13.465], [2.069, 1.305, 7.493], [1.933, 9.703, 11.93], [3.436, 2.54, 18.048], [8.953, 9.526, 11.628], [0.275, 4.456, 10.863], [7.887, 3.105, 10.287], [2.666, 6.396, 6.128], [0.243, 10.16, 8.717], [8.965, 9.023, 10.066], [2.932, 3.306, 9.928], [0.831, 4.196, 12.319], [9.349, 5.873, 6.147], [5.935, 9.766, 9.854], [1.042, 8.348, 11.756], [0.872, 8.042, 10.163], [8.902, 1.745, 8.216], [5.018, 2.373, 10.924], [9.834, 4.478, 6.861], [4.116, 5.785, 10.462], [7.154, 3.078, 13.626], [10.496, 3.015, 10.107], [1.863, 9.152, 7.016], [10.144, 7.732, 7.797], [6.03, 9.548, 5.306], [9.42, 3.087, 6.056], [0.948, 4.583, 7.01], [9.185, 1.55, 6.615], [3.348, 5.159, 8.193], [5.545, 6.525, 10.198], [7.209, 9.273, 7.641], [2.166, 7.961, 5.902], [8.845, 8.036, 15.569], [10.278, 8.672, 9.143], [7.298, 4.311, 12.583], [1.078, 0.036, 7.377], [4.611, 9.432, 7.485], [5.838, 8.989, 8.439], [5.655, 7.423, 8.828], [1.762, 10.389, 15.939], [5.709, 4.205, 20.16], [1.681, 4.296, 23.772], [3.995, 8.011, 15.841], [8.619, 8.482, 19.812], [4.12, 0.787, 23.822], [0.632, 1.475, 16.028], [10.462, 4.896, 20.031], [1.716, 2.55, 21.815], [2.001, 9.25, 18.551], [1.68, 0.796, 23.768], [6.933, 7.791, 23.772], [3.337, 7.134, 19.828], [5.558, 4.29, 22.298], [0.309, 4.293, 22.296], [8.226, 6.039, 23.396], [8.892, 5.172, 16.64], [2.187, 2.24, 19.643], [9.183, 2.219, 16.483], [1.777, 5.848, 19.637], [6.337, 2.712, 17.639], [4.123, 4.289, 23.822], [5.557, 0.788, 22.3], [9.37, 0.792, 23.824], [8.08, 0.761, 19.208], [1.718, 9.541, 21.814], [4.553, 0.657, 16.064], [9.373, 4.291, 23.822], [5.804, 0.751, 20.193], [0.431, 7.553, 20.182], [9.689, 2.544, 22.006], [0.751, 2.184, 18.093], [9.76, 7.044, 17.925], [8.224, 9.539, 23.398], [9.694, 9.544, 22.008], [4.441, 2.539, 22.009], [6.88, 9.551, 19.459], [1.618, 5.388, 17.584], [6.968, 6.042, 21.813], [9.692, 6.042, 22.003], [2.727, 4.192, 19.923], [4.583, 6.113, 15.815], [5.672, 7.989, 20.224], [1.872, 3.92, 13.913], [8.223, 2.541, 23.399], [4.442, 9.538, 22.006], [6.969, 9.536, 21.815], [6.932, 4.293, 23.769], [1.682, 7.79, 23.766], [3.494, 9.664, 16.729], [1.719, 6.038, 21.81], [0.044, 9.358, 19.183], [0.977, 7.726, 15.785], [4.443, 6.039, 22.006], [0.307, 0.795, 22.299], [0.243, 0.728, 20.105], [4.69, 9.581, 18.414], [8.483, 3.277, 18.896], [3.503, 9.252, 19.911], [6.732, 2.452, 19.656], [9.374, 7.789, 23.819], [3.129, 0.693, 20.224], [0.31, 7.79, 22.294], [5.561, 7.788, 22.299], [2.974, 6.038, 23.394], [2.972, 2.54, 23.397], [4.122, 7.788, 23.823], [9.056, 6.422, 19.748], [2.974, 9.538, 23.396], [6.966, 2.539, 21.816], [6.93, 0.79, 23.769], [5.269, 6.085, 19.497], [1.763, 7.196, 12.576], [6.545, 6.413, 15.74], [7.274, 6.163, 18.761], [3.015, 5.687, 14.604], [8.018, 3.539, 16.826], [7.099, 3.608, 15.169], [0.189, 6.03, 16.505], [3.348, 1.299, 12.718], [1.843, 3.048, 15.798], [7.069, 8.698, 17.615], [10.067, 10.092, 17.423], [0.518, 5.331, 14.798], [9.615, 1.737, 18.85], [3.626, 3.779, 12.924], [10.318, 9.174, 15.794], [4.482, 5.842, 17.769], [1.601, 6.826, 14.304], [7.823, 7.218, 16.83], [2.76, 4.009, 17.093], [4.324, 3.962, 16.01], [4.777, 2.295, 16.695], [8.421, 2.108, 13.561]]}, "structure_after_r2SCAN": {"cell_angstrom": [10.5, 10.5, 29.0], "elements": "O O O Si O Si Si Si O O O O O O Si O Si Si O O O O O O Si O Si O O Si Si Si O Si O O O Si Si O O O O O O O O Si O O O Si O Si O O O O O O Si O Si O Si O Si O Si O Si O O O O O O O Hf O O O O O O Hf Hf Hf O Hf O Hf O O Hf O O O O O O O O O O Hf O O Hf O O O O Hf O Hf Hf O O O O Hf O Hf O O Hf O O O Hf Hf O O Hf Hf Hf Hf O Hf Hf O O Hf O O O O Nb O Ga O O O O O Ga O Ga O Ga Nb Ga O Ga O", "tags": "1010001111111110011110001100010101011111001110111010111000000010011100001121121121221222111112221212112112221122111122222121122111112122222122211111111111111111111111", "positions_angstrom": [[5.8, 7.582, 11.411], [4.009, 0.845, 5.772], [9.638, 0.453, 11.996], [4.506, 9.771, 5.887], [3.148, 3.468, 6.24], [2.521, 4.906, 6.836], [2.964, 4.912, 9.736], [9.124, 2.952, 9.248], [4.633, 9.758, 12.075], [9.348, 5.169, 11.045], [9.928, 0.078, 14.717], [10.016, 8.509, 12.368], [1.424, 5.323, 10.056], [7.395, 9.539, 12.075], [4.499, 2.469, 12.468], [4.399, 2.02, 8.132], [7.486, 9.611, 6.078], [3.947, 2.046, 9.714], [0.569, 2.063, 13.933], [3.263, 0.626, 10.162], [5.828, 2.202, 13.361], [7.993, 0.663, 5.937], [10.472, 0.589, 6.322], [8.596, 8.468, 5.664], [5.962, 9.187, 11.372], [6.784, 5.476, 10.295], [9.773, 7.464, 6.22], [3.448, 8.718, 5.176], [9.188, 4.302, 8.35], [3.262, 0.052, 11.7], [3.411, 1.947, 6.835], [7.834, 4.542, 11.08], [0.634, 7.739, 5.331], [9.795, 1.143, 13.462], [2.069, 1.305, 7.493], [1.925, 9.699, 11.949], [3.522, 2.5, 18.029], [8.954, 9.508, 11.618], [0.314, 4.432, 10.864], [7.899, 3.112, 10.288], [2.666, 6.396, 6.128], [0.243, 10.16, 8.717], [8.96, 9.006, 10.059], [2.945, 3.303, 9.934], [0.927, 4.147, 12.292], [9.349, 5.873, 6.147], [5.929, 9.772, 9.851], [1.037, 8.34, 11.754], [0.879, 8.05, 10.158], [8.902, 1.745, 8.216], [5.034, 2.34, 10.908], [9.834, 4.478, 6.861], [4.146, 5.766, 10.46], [7.197, 3.003, 13.626], [10.507, 3.006, 10.095], [1.863, 9.152, 7.016], [10.144, 7.732, 7.797], [6.03, 9.548, 5.306], [9.42, 3.087, 6.056], [0.948, 4.583, 7.01], [9.185, 1.55, 6.615], [3.348, 5.159, 8.193], [5.564, 6.529, 10.207], [7.209, 9.273, 7.641], [2.166, 7.961, 5.902], [8.941, 7.97, 15.58], [10.279, 8.672, 9.139], [7.351, 4.255, 12.607], [1.078, 0.036, 7.377], [4.611, 9.432, 7.485], [5.838, 8.989, 8.439], [5.655, 7.423, 8.828], [1.843, 10.344, 15.952], [5.849, 4.19, 20.165], [1.83, 4.28, 23.768], [4.095, 8.014, 15.834], [8.751, 8.445, 19.811], [4.268, 0.771, 23.818], [0.711, 1.427, 16.007], [10.605, 4.866, 20.041], [1.865, 2.534, 21.812], [2.119, 9.244, 18.568], [1.828, 0.78, 23.765], [7.081, 7.775, 23.769], [3.466, 7.13, 19.853], [5.706, 4.274, 22.295], [0.458, 4.277, 22.293], [8.374, 6.023, 23.393], [8.961, 5.122, 16.601], [2.299, 2.224, 19.628], [9.266, 2.176, 16.477], [1.916, 5.833, 19.622], [6.422, 2.685, 17.657], [4.271, 4.273, 23.819], [5.706, 0.772, 22.296], [9.519, 0.776, 23.821], [8.212, 0.736, 19.213], [1.867, 9.525, 21.811], [4.658, 0.644, 16.054], [9.522, 4.275, 23.818], [5.935, 0.727, 20.194], [0.562, 7.529, 20.171], [9.838, 2.528, 22.003], [0.854, 2.142, 18.06], [9.862, 6.963, 17.921], [8.372, 9.523, 23.394], [9.842, 9.528, 22.005], [4.589, 2.523, 22.005], [7.017, 9.525, 19.446], [1.716, 5.334, 17.57], [7.116, 6.026, 21.81], [9.84, 6.026, 22.0], [2.858, 4.18, 19.921], [4.647, 6.113, 15.82], [5.813, 7.975, 20.218], [1.953, 3.871, 13.891], [8.371, 2.525, 23.396], [4.591, 9.522, 22.003], [7.117, 9.52, 21.812], [7.081, 4.277, 23.766], [1.83, 7.774, 23.762], [3.598, 9.656, 16.728], [1.867, 6.022, 21.806], [0.165, 9.348, 19.196], [1.057, 7.67, 15.772], [4.591, 6.023, 22.003], [0.455, 0.779, 22.295], [0.376, 0.727, 20.101], [4.8, 9.577, 18.408], [8.591, 3.254, 18.884], [3.631, 9.254, 19.91], [6.852, 2.431, 19.66], [9.522, 7.773, 23.815], [3.253, 0.702, 20.232], [0.458, 7.774, 22.29], [5.709, 7.772, 22.296], [3.122, 6.022, 23.391], [3.121, 2.525, 23.394], [4.271, 7.772, 23.819], [9.18, 6.389, 19.745], [3.122, 9.522, 23.393], [7.114, 2.524, 21.813], [7.078, 0.774, 23.766], [5.38, 6.071, 19.501], [1.76, 7.177, 12.558], [6.612, 6.368, 15.749], [7.387, 6.13, 18.753], [3.085, 5.666, 14.603], [8.092, 3.489, 16.812], [7.14, 3.521, 15.176], [0.276, 5.98, 16.493], [3.34, 1.322, 12.706], [1.956, 2.964, 15.753], [7.187, 8.653, 17.621], [10.161, 10.02, 17.432], [0.597, 5.266, 14.789], [9.73, 1.726, 18.841], [3.73, 3.782, 12.934], [10.404, 9.12, 15.794], [4.579, 5.864, 17.784], [1.657, 6.772, 14.279], [7.908, 7.153, 16.832], [2.828, 3.951, 17.054], [4.415, 3.962, 16.024], [4.879, 2.288, 16.675], [8.458, 2.027, 13.573]]}, "run_times": ["melt and quench of 2 cells with the learned potential PET-MAD, 64 runs (166 atoms): 2,062 to 4,913 s each on 4 vCPUs (AMD EPYC, Intel Xeon).", "r²SCAN relaxation, 128 runs (166 atoms): 105 to 1,262 s each on 16 vCPUs (AMD EPYC, Intel Xeon).", "HSE06 single point, 4 runs (166 atoms): 441 to 734 s each on 16 vCPUs (AMD EPYC)."]}